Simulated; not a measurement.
{"material": "SrNi3Ge2", "space_group": "P6_3/mmc (194)", "method": "Plane-wave PAW DFT in our DFT code, on a perfect, fully ordered crystal, which may really be disordered, or stable only at another pressure or temperature. The main method, r²SCAN, relaxed it at 0 K within its space group, and searched its primitive cell for a lower electronic or magnetic state. Its Fermi surface is in r²SCAN, PBEsol, LAK (the meta-GGA of Lebeda, Aschebrock and Kümmel), HSE06 and r²SCAN with spin–orbit coupling, all from that structure and any moments, with no further search. Spin–orbit coupling is left out unless it's named. The interpolated bands were cut into sheets at a row of energies, for a thermal mean at 295 K, and Chambers's formula was summed over the electrons' semiclassical orbits on them, without magnetic breakdown. Except in any section on phonons, the scattering isn't calculated. Every state is assumed to have either the same mean free path λ or the same relaxation time, whose size then cancels from the weak-field Hall coefficient. In PBEsol, HSE06 and r²SCAN with spin–orbit coupling the sheets are the program's coarser ones, since the run with the usual ones failed. The Hall tensors for assumed scattering in r²SCAN, PBEsol, LAK, HSE06 and r²SCAN with spin–orbit coupling, at 295 and 0 K, and any bands' parts of them, come instead from further runs, in which our own code summed the weak-field limit of Chambers's formula over the sheets' triangles, with no orbits. Those sheets were cut at the usual accuracy.", "definitions": "The Hall tensor R is that of E = (R B) × J, and is negative for electrons. Its mean is a third of its trace. The Hall density is 1/|eR|, from that mean, and counts the carriers only for a single round pocket. ρλ is the resistivity times an equal path, and its mean is that of the mean conductivity. The Hall mobility is the size of the mean R over the mean resistivity, so in an anisotropic metal it mixes directions. It's left out where the anisotropy is extreme, or puts it above the mobility for every choice of axes. The ballistic conductance is per area of the named plane. x lies along a, y in the plane of a and b, and z at right angles to both.", "tests": "Our tests, as shares of a Hall tensor's largest component (or of 0.5e-10 m³/C, if that is more), for assumed scattering: in the main method, finer meshes and sheets moved about 4,000 metals' tensors at 0 K by a median 0.3%, about one in 100 by over 10%, and the worst by 56%. Our own sum over the triangles stands in for the orbits where the usual sheets failed, where ρλ differs over tenfold between directions, or where the tensors at 0 and 295 K lie very far apart. In PBEsol, VASP with BoltzTraP2 repeated 131 cells of up to 8 atoms within a median 2.5% for equal paths and 5% for equal times, though a tenth were over about 20% off, and the worst 73%. The finer settings moved the mean transverse magnetoresistance at 100 T nm by a median 0.3% of itself and up to 20%, where it's over 0.001%. HSE06's k-mesh is twice as coarse as the others', and neither it nor the phonons' meshes were tested.", "lab_check": "Our Hall coefficients missed their lab check, which was fixed beforehand for equal paths. In 15 nonmagnetic compounds at room temperature, two of them silicides and none an aluminide, the main method's differed from the measured ones by a median 59%, with one sign wrong, and 5 of 14 elements' signs were wrong too. For equal times the compounds' differed by 57%, with no sign wrong. With the phonons' own scattering they differed by 39%, with no sign wrong, in the 14 that gave a value. Most of the measurements are of films or were read off figures, and three doubtful ones were left out. Other studies of three of our worst misses, which we looked for only afterwards, differ from those used by up to tenfold and lie nearer to ours, so these figures may overstate our errors up to twofold.", "doubts": ["Some of these results are doubtful; see the notes after them."], "with_the_phonons'_scattering": "Its phonons weren't calculated, so its stability is unchecked too.", "Hall_coefficient_at_295_K_for_assumed_scattering_1e-10_m3_C": {"r²SCAN": {"equal_mean_free_paths": {"field along a": 5.86, "field along c": 0.315, "mean": 4.01}, "equal_relaxation_times": {"field along a": 2.8, "field along c": 1.11, "mean": 2.24}}, "PBEsol": {"equal_mean_free_paths": {"field along a": 4.14, "field along c": 0.327, "mean": 2.87}, "equal_relaxation_times": {"field along a": 2.28, "field along c": 1.06, "mean": 1.87}}, "LAK": {"equal_mean_free_paths": {"field along a": 4.22, "field along c": 0.513, "mean": 2.98}, "equal_relaxation_times": {"field along a": 2.38, "field along c": 1.29, "mean": 2.01}}, "HSE06": {"equal_mean_free_paths": {"field along a": 5.75, "field along c": 0.299, "mean": 3.93}, "equal_relaxation_times": {"field along a": 3.61, "field along c": 0.946, "mean": 2.72}}, "r²SCAN with spin–orbit coupling": {"equal_mean_free_paths": {"field along a": 5.55, "field along c": 0.336, "mean": 3.81}, "equal_relaxation_times": {"field along a": 2.77, "field along c": 1.21, "mean": 2.25}}}, "its_mean_for_equal_paths": {"sign": "All 5 methods with a value have it positive, though they share that assumption.", "range_across_methods_1e-10_m3_C": 1.14, "as_percent_of_their_mean_size": 32.0}, "from_that_mean": {"r²SCAN": {"sign": "as of holes", "Hall_density_1e22_per_cm3": 1.56, "Hall_density_per_atom": 0.258, "Hall_mobility_for_each_nm_of_path_cm2_V_s": 3.04}, "PBEsol": {"sign": "as of holes", "Hall_density_1e22_per_cm3": 2.17, "Hall_density_per_atom": 0.36, "Hall_mobility_for_each_nm_of_path_cm2_V_s": 2.2}, "LAK": {"sign": "as of holes", "Hall_density_1e22_per_cm3": 2.09, "Hall_density_per_atom": 0.347, "Hall_mobility_for_each_nm_of_path_cm2_V_s": 2.26}, "HSE06": {"sign": "as of holes", "Hall_density_1e22_per_cm3": 1.59, "Hall_density_per_atom": 0.263, "Hall_mobility_for_each_nm_of_path_cm2_V_s": 2.99}, "r²SCAN with spin–orbit coupling": {"sign": "as of holes", "Hall_density_1e22_per_cm3": 1.64, "Hall_density_per_atom": 0.272, "Hall_mobility_for_each_nm_of_path_cm2_V_s": 2.87}}, "by_band_in_r²SCAN_for_equal_paths": {"about": "The bands near the Fermi level, upwards in energy, but for those with next to no part. Two that a screw axis sticks together on a face of the zone count as one.", "bands": [{"percent_of_the_conductivity": 19.9, "part_of_the_mean_Hall_coefficient_1e-10_m3_C": 0.277}, {"percent_of_the_conductivity": 26.9, "part_of_the_mean_Hall_coefficient_1e-10_m3_C": 0.267}, {"percent_of_the_conductivity": 47.5, "part_of_the_mean_Hall_coefficient_1e-10_m3_C": 5.97}, {"percent_of_the_conductivity": 5.7, "part_of_the_mean_Hall_coefficient_1e-10_m3_C": -2.5}]}, "magnetoresistance": {"about": "The rise of the resistivity in a field, in % and to no finer than 0.001, for equal paths. It depends only on the field times the path. A mean is over fields and currents along x, y and z. These values have no lab check.", "transverse_mean": {"r²SCAN": {"100 T nm": 1.9, "1000 T nm": 41.0}, "PBEsol": {"100 T nm": 1.9, "1000 T nm": 41.0}, "LAK": {"100 T nm": 2.0, "1000 T nm": 44.0}, "HSE06": {"100 T nm": 2.3, "1000 T nm": 46.0}, "r²SCAN with spin–orbit coupling": {"100 T nm": 2.5, "1000 T nm": 59.0}}, "longitudinal_mean": {"r²SCAN": {"100 T nm": 1.1, "1000 T nm": 8.9}, "PBEsol": {"100 T nm": 0.87, "1000 T nm": 7.5}, "LAK": {"100 T nm": 1.1, "1000 T nm": 9.7}, "HSE06": {"100 T nm": 1.5, "1000 T nm": 10.0}, "r²SCAN with spin–orbit coupling": {"100 T nm": 1.0, "1000 T nm": 8.8}}, "in_r²SCAN_at_100_T_nm": {"field along x": {"current along x": 0.31, "current along y": 0.6, "current along z": 2.9}, "field along y": {"current along x": 0.6, "current along y": 0.32, "current along z": 3.0}, "field along z": {"current along x": 2.1, "current along y": 2.1, "current along z": 2.6}}}, "Fermi_surface": {"r²SCAN": {"rho_lambda_1e-16_ohm_m2": {"along a": 9.13, "along c": 127.0, "mean": 13.2}, "mean_speed_1e5_m_s": 6.33, "ballistic_conductance_1e15_S_m2": {"(0001)": 0.138, "(10-10)": 0.718, "(11-20)": 0.698, "(10-11)": 0.699}}, "PBEsol": {"rho_lambda_1e-16_ohm_m2": {"along a": 9.11, "along c": 96.5, "mean": 13.1}, "mean_speed_1e5_m_s": 5.96, "ballistic_conductance_1e15_S_m2": {"(0001)": 0.161, "(10-10)": 0.723, "(11-20)": 0.702, "(10-11)": 0.703}}, "LAK": {"rho_lambda_1e-16_ohm_m2": {"along a": 9.11, "along c": 129.0, "mean": 13.2}, "mean_speed_1e5_m_s": 6.3, "ballistic_conductance_1e15_S_m2": {"(0001)": 0.136, "(10-10)": 0.719, "(11-20)": 0.7, "(10-11)": 0.699}}, "HSE06": {"rho_lambda_1e-16_ohm_m2": {"along a": 9.02, "along c": 157.0, "mean": 13.2}, "mean_speed_1e5_m_s": 8.09, "ballistic_conductance_1e15_S_m2": {"(0001)": 0.127, "(10-10)": 0.724, "(11-20)": 0.705, "(10-11)": 0.704}}, "r²SCAN with spin–orbit coupling": {"rho_lambda_1e-16_ohm_m2": {"along a": 9.16, "along c": 135.0, "mean": 13.3}, "mean_speed_1e5_m_s": 6.29, "ballistic_conductance_1e15_S_m2": {"(0001)": 0.13, "(10-10)": 0.715, "(11-20)": 0.695, "(10-11)": 0.695}}}, "at_0_K": {"Hall_coefficient_1e-10_m3_C": {"r²SCAN": {"equal_mean_free_paths": {"field along a": 7.04, "field along c": 0.255, "mean": 4.78}, "equal_relaxation_times": {"field along a": 3.07, "field along c": 1.08, "mean": 2.41}}}, "largest_change_of_a_component_with_finer_meshes_and_sheets_in_r²SCAN": {"equal_mean_free_paths": {"1e-10_m3_C": 0.008, "percent_of_the_largest_component": 0.1}, "equal_relaxation_times": {"1e-10_m3_C": 0.005, "percent_of_the_largest_component": 0.2}}}, "copper_calculated_likewise": {"Hall_coefficient_at_295_K_1e-10_m3_C": {"with_the_phonons'_scattering": {"r²SCAN": -0.399, "PBEsol": -0.389, "RPBE": -0.477}, "equal_mean_free_paths": {"r²SCAN": -0.357, "PBEsol": -0.358, "LAK": -0.35, "HSE06": -0.375}, "equal_relaxation_times": {"r²SCAN": -0.452, "PBEsol": -0.453, "LAK": -0.444, "HSE06": -0.472}}, "transverse_magnetoresistance_at_100_T_nm_percent": {"r²SCAN": 0.027, "PBEsol": 0.027, "LAK": 0.027, "HSE06": 0.028}}, "structure_in_r²SCAN": {"conventional_cell": {"lengths_A": [4.0154, 4.0154, 14.2487], "angles_deg": [90.0, 90.0, 120.0]}, "primitive_vectors_A": [[4.0154, 0.0, 0.0], [-2.0077, 3.4774, 0.0], [0.0, 0.0, 14.2487]], "fractional_sites": [["Sr", 0.0, 0.0, 0.25], ["Sr", 0.0, 0.0, 0.75], ["Ni", 0.0, 0.0, 0.0], ["Ni", 0.0, 0.0, 0.5], ["Ni", 0.3333, 0.6667, 0.071], ["Ni", 0.6667, 0.3333, 0.571], ["Ni", 0.6667, 0.3333, 0.929], ["Ni", 0.3333, 0.6667, 0.429], ["Ge", 0.3333, 0.6667, 0.595], ["Ge", 0.6667, 0.3333, 0.095], ["Ge", 0.6667, 0.3333, 0.405], ["Ge", 0.3333, 0.6667, 0.905]]}, "notes_on_the_results": {"doubts": ["In HSE06 the program warned of a possible lower state, with a gap or unpaired spins, though true metals can get that warning too. None was searched for.", "In r²SCAN its ρλ differs 14-fold between directions, so a polycrystal's Hall coefficient can lie far from this mean."]}, "run_times": ["r²SCAN relaxation of the crystal, with a search for lower electronic states, in our DFT code (12 atoms): 211 s on 32 vCPUs (Intel Xeon).", "r²SCAN Fermi sheets at 295 K, with their orbits in a magnetic field, in our DFT code (12 atoms): 334 s on 16 vCPUs (AMD EPYC).", "r²SCAN Fermi sheets at 0 K, with their orbits in a magnetic field, in our DFT code, 2 runs (12 atoms): 59 to 89 s each on 16 vCPUs (Intel Xeon).", "PBEsol Fermi sheets at 295 K, with their orbits in a magnetic field, in our DFT code, in which at least one calculation stopped for want of memory: 59 s on 16 vCPUs (AMD EPYC).", "PBEsol Fermi sheets at 295 K, with their orbits in a magnetic field, in our DFT code (12 atoms): 93 s on 16 vCPUs (Intel Xeon).", "LAK Fermi sheets at 295 K, with their orbits in a magnetic field, in our DFT code (12 atoms): 253 s on 16 vCPUs (Intel Xeon).", "HSE06 Fermi sheets at 295 K, with their orbits in a magnetic field, in our DFT code, in which at least one calculation stopped for want of memory: 105 s on 16 vCPUs (AMD EPYC).", "HSE06 Fermi sheets at 295 K, with their orbits in a magnetic field, in our DFT code (12 atoms): 46 s on 16 vCPUs (AMD EPYC).", "r²SCAN with spin–orbit coupling Fermi sheets at 295 K, with their orbits in a magnetic field, in our DFT code, in which at least one calculation stopped for want of memory: 207 s on 16 vCPUs (AMD EPYC).", "r²SCAN with spin–orbit coupling Fermi sheets at 295 K, with their orbits in a magnetic field, in our DFT code (12 atoms): 72 s on 16 vCPUs (AMD EPYC).", "r²SCAN Fermi sheets at 295 K, for the sum over their triangles, in our DFT code (12 atoms): 191 s on 16 vCPUs (Intel Xeon).", "PBEsol Fermi sheets at 295 K, for the sum over their triangles, in our DFT code (12 atoms): 171 s on 16 vCPUs (AMD EPYC).", "LAK Fermi sheets at 295 K, for the sum over their triangles, in our DFT code (12 atoms): 206 s on 16 vCPUs (Intel Xeon).", "HSE06 Fermi sheets at 295 K, for the sum over their triangles, in our DFT code (12 atoms): 443 s on 16 vCPUs (Intel Xeon).", "r²SCAN with spin–orbit coupling Fermi sheets at 295 K, for the sum over their triangles, in our DFT code, in which at least one calculation stopped for want of memory: 166 s on 16 vCPUs (AMD EPYC 9755).", "r²SCAN with spin–orbit coupling Fermi sheets at 295 K, for the sum over their triangles, in our DFT code (12 atoms): 330 s on 32 vCPUs (AMD EPYC).", "r²SCAN Fermi sheets at 0 K, for the sum over their triangles, in our DFT code (12 atoms): 56 s on 16 vCPUs (Intel Xeon)."]}